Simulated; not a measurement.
{"material": "amorphous SiO₂/largely crystalline HfO₂ with an oxide layer of 75% Ce and 25% Ac", "family": "dipole layers between amorphous silica and largely crystalline hafnia", "design": {"dopant": "Ac", "codopant": "Ce", "share": 75}, "added_cations_1e14_per_cm2": {"Ac": 1.81, "Ce": 5.44}, "method": "Learned potentials made this structure. NEP89 quenched the two films, and PET-MAD relaxed them, and then, with every mass set to 25 u, melted the middle of the stack at 5000 K, held it at 3200 K for 4.5 ps, cooled it to 1400 K in 9 ps and then to 100 K, and relaxed it. r²SCAN at 500 eV (PAW, Γ point, dipole correction) then relaxed it for up to 12 steps, towards 0.12 eV/Å. Atoms tagged 0 stayed where the potentials put them, and those tagged 2 moved as one body. The undoped stacks' and crystalline oxides' values were calculated beforehand in the DFT code, with the same PAW files. A threshold shift is the vacuum step of a blank, which is the same stack with a layer of HfO₂, less this stack's.", "check_against_measurements": "This method missed its check: for six elements, differences between mean shifts were 0.32 V off, where 0.25 was allowed and predicting no change gives 0.44. That supports a large change's direction, and not its size. The other quantities are unchecked. No measured shift was compared for Ac. No measured shift was compared for Ce.", "limits": "There is no silicon channel, gate metal or fixed charge, and the layer was put at the interface by hand. The potentials have no explicit long-range electrostatics. PET-MAD's energies favour large dipoles more than r²SCAN's do, so it probably exaggerates differences between layers. The slab's free faces can set its gap. The melt's height is fixed by an assumed volume for each oxide, which the added thickness mostly repeats.", "note": "This is one small glass. Its step scatters from glass to glass by 0.6 to 1.2 V, depending on the layer, so only the mean of many is a prediction. A state's shares are as the DFT code divides it among the atoms, and another division would give other shares.", "zero_of_the_shifts": "The blank only adds HfO₂ to HfO₂, which should shift nothing, yet its vacuum step lies 0.26 ± 0.05 V from that of the stack with no layer, for an unknown cause. So the zero of these shifts is unsure by about that much, and those from the blank were mostly more negative than the measured ones.", "threshold_shift_of_all_cells_V": {"mean": -0.595, "standard_error": 0.069, "cells": 121, "mean_from_the_stack_with_no_layer": -0.328}, "r2SCAN": {"vacuum_step_hafnia_less_silica_eV": -0.897, "slab_gap_eV": 1.162, "highest_filled_state_shares": {"O": 0.95, "Si": 0.0, "Hf": 0.04, "Ac": 0.0, "Ce": 0.0}, "lowest_empty_state_shares": {"O": 0.04, "Si": 0.0, "Hf": 0.0, "Ac": 0.0, "Ce": 0.96}, "threshold_shift_V": -1.488, "largest_force_left_eV_per_angstrom": 0.246, "dopants": {"Ac": {"effective_coordination_number": 5.14, "oxygen_bond_angstrom": 2.502, "share_of_its_oxygens_on_Si": 0.38, "share_of_its_oxygens_on_Hf": 0.54}, "Ce": {"effective_coordination_number": 4.52, "oxygen_bond_angstrom": 2.206, "share_of_its_oxygens_on_Si": 0.48, "share_of_its_oxygens_on_Hf": 0.52}}, "Si_O_Si_bridges": 40, "oxygens_on_one_Si": 16, "O_O_bonds": 0}, "structure_from_the_learned_potentials": {"cell_angstrom": [10.5, 10.5, 30.0], "elements": "O Si Si Si O O O Si O O O Si Si O Si O Si Si Si O Si O O Si O O O Si Si O O O O O Si O O Si O O Si O O O O Si O O Si O O O O Si O Si O O O Si Si O O Si O O O O O O O O Hf O O Hf O O O O Hf O O Hf Hf O Hf O O O Hf O Hf O O O O O Hf O Hf O O O Hf O O Hf O O Hf Hf O O Hf O O O O Hf Hf O O O O Hf O Hf O O Hf O O O Hf O O O Hf O Hf O O Hf Ac O O O O O O Ce O Ce O O O O Ce O Ac Ce O O Ce O Ce", "tags": "11100011111001000110111001011001110001011000001100101011000001110010000121212211121221122211111221212111221211112122221122111122221211222222112111111111111111111111111", "positions_angstrom": [[3.117, 9.048, 13.756], [1.556, 9.417, 13.845], [6.54, 7.213, 9.385], [1.159, 3.825, 6.14], [6.919, 7.622, 6.156], [6.469, 1.469, 6.377], [10.423, 4.194, 10.11], [9.366, 3.453, 11.136], [10.209, 2.536, 12.178], [6.651, 9.516, 13.371], [5.299, 4.538, 13.831], [8.874, 3.632, 6.466], [10.361, 4.846, 8.641], [1.057, 0.388, 13.064], [3.841, 4.795, 5.944], [1.033, 4.197, 7.727], [7.846, 0.888, 7.055], [7.28, 1.393, 10.033], [3.33, 9.362, 10.257], [4.77, 3.497, 5.545], [8.001, 6.046, 11.694], [10.124, 0.486, 10.692], [9.183, 7.084, 12.022], [8.081, 8.376, 7.04], [1.217, 0.791, 8.377], [8.563, 4.55, 11.993], [1.856, 8.238, 7.558], [6.391, 5.734, 14.274], [0.642, 10.374, 9.597], [8.982, 2.022, 6.759], [10.392, 9.069, 9.01], [1.063, 9.771, 15.347], [5.772, 7.92, 10.594], [4.32, 4.665, 16.518], [2.26, 1.358, 7.274], [3.602, 4.779, 7.543], [3.718, 9.927, 8.767], [7.346, 0.371, 12.858], [2.317, 4.683, 5.352], [7.473, 0.318, 11.241], [10.228, 0.904, 12.251], [7.567, 8.204, 8.599], [1.594, 2.268, 6.125], [10.159, 4.002, 5.514], [4.715, 6.122, 5.622], [6.066, 3.047, 6.428], [3.093, 7.759, 10.349], [5.79, 1.916, 10.19], [0.318, 7.854, 8.033], [0.245, 6.421, 8.807], [1.884, 10.038, 10.552], [8.157, 9.908, 6.498], [4.26, 10.034, 11.393], [4.162, 3.597, 8.486], [8.343, 2.624, 10.239], [3.707, 4.97, 13.486], [7.372, 3.883, 5.904], [3.384, 2.216, 8.086], [7.768, 0.681, 8.64], [3.17, 9.232, 7.391], [5.41, 7.195, 6.632], [3.867, 3.988, 10.005], [7.464, 6.078, 10.161], [10.467, 6.811, 13.014], [5.585, 6.609, 8.147], [2.811, 0.039, 6.498], [0.603, 8.278, 13.229], [9.612, 7.793, 6.912], [8.996, 4.578, 7.788], [4.389, 8.449, 6.7], [5.712, 3.369, 8.0], [3.889, 6.3, 12.523], [4.218, 0.08, 24.22], [4.031, 2.503, 17.849], [5.69, 0.081, 22.835], [5.572, 2.003, 19.415], [2.925, 8.837, 24.592], [8.21, 7.079, 22.64], [3.901, 8.918, 16.936], [1.792, 8.852, 21.025], [2.502, 3.617, 16.118], [8.213, 3.58, 22.642], [7.282, 9.114, 20.798], [4.218, 3.58, 24.222], [6.802, 5.333, 23.126], [5.439, 6.943, 14.822], [9.657, 4.565, 15.684], [5.685, 7.081, 22.832], [0.119, 1.83, 24.643], [0.118, 8.831, 24.645], [0.545, 1.22, 19.388], [1.154, 5.051, 16.858], [8.482, 2.549, 17.993], [9.371, 4.401, 17.723], [1.02, 7.059, 19.163], [2.964, 0.081, 22.634], [5.366, 8.829, 24.648], [10.056, 6.044, 14.372], [9.47, 3.58, 24.223], [3.023, 3.958, 12.434], [1.551, 5.334, 23.121], [4.08, 1.679, 20.767], [4.228, 8.468, 20.183], [6.785, 1.809, 21.036], [1.555, 1.832, 23.119], [0.434, 7.083, 22.83], [8.592, 2.635, 15.904], [6.805, 1.83, 23.128], [4.768, 0.183, 18.928], [1.48, 3.288, 19.043], [8.202, 0.424, 20.542], [0.516, 5.099, 18.869], [5.69, 3.581, 22.836], [9.596, 5.607, 20.183], [1.554, 8.833, 23.118], [0.439, 0.082, 22.829], [0.116, 5.332, 24.645], [5.363, 5.332, 24.648], [8.49, 7.812, 18.668], [2.891, 3.359, 20.545], [9.468, 7.081, 24.222], [8.216, 0.074, 22.642], [10.045, 1.196, 17.564], [1.013, 5.958, 12.096], [7.53, 5.013, 15.136], [3.311, 10.262, 20.502], [2.962, 3.583, 22.638], [9.473, 0.078, 24.222], [8.176, 5.333, 24.596], [8.179, 1.833, 24.597], [3.589, 0.545, 17.227], [2.922, 5.336, 24.592], [2.226, 0.157, 18.819], [4.777, 4.004, 20.051], [6.803, 8.831, 23.126], [2.958, 7.09, 22.636], [0.437, 3.583, 22.83], [2.926, 1.833, 24.591], [4.215, 7.082, 24.221], [5.366, 1.83, 24.648], [2.694, 7.117, 20.327], [2.78, 5.308, 14.749], [8.176, 8.83, 24.598], [5.131, 4.918, 18.277], [6.275, 8.773, 18.505], [9.317, 2.221, 19.832], [0.592, 3.273, 15.072], [3.834, 2.632, 14.781], [6.44, 1.638, 13.356], [7.323, 0.855, 18.694], [2.022, 1.609, 16.428], [0.056, 1.184, 15.505], [1.962, 5.228, 20.921], [2.575, 5.694, 10.806], [3.446, 6.077, 18.69], [6.838, 6.349, 12.802], [9.982, 10.141, 20.055], [8.982, 0.499, 13.272], [5.041, 8.287, 12.664], [5.408, 0.785, 16.252], [4.321, 1.97, 11.915], [9.506, 7.665, 20.308], [6.594, 3.388, 18.078], [5.789, 6.644, 17.697], [5.801, 2.618, 15.488], [1.614, 1.72, 21.049], [3.691, 6.988, 16.381]]}, "structure_after_r2SCAN": {"cell_angstrom": [10.5, 10.5, 30.0], "elements": "O Si Si Si O O O Si O O O Si Si O Si O Si Si Si O Si O O Si O O O Si Si O O O O O Si O O Si O O Si O O O O Si O O Si O O O O Si O Si O O O Si Si O O Si O O O O O O O O Hf O O Hf O O O O Hf O O Hf Hf O Hf O O O Hf O Hf O O O O O Hf O Hf O O O Hf O O Hf O O Hf Hf O O Hf O O O O Hf Hf O O O O Hf O Hf O O Hf O O O Hf O O O Hf O Hf O O Hf Ac O O O O O O Ce O Ce O O O O Ce O Ac Ce O O Ce O Ce", "tags": "11100011111001000110111001011001110001011000001100101011000001110010000121212211121221122211111221212111221211112122221122111122221211222222112111111111111111111111111", "positions_angstrom": [[3.097, 9.115, 13.711], [1.548, 9.503, 13.793], [6.532, 7.221, 9.378], [1.159, 3.825, 6.14], [6.919, 7.622, 6.156], [6.469, 1.469, 6.377], [10.416, 4.198, 10.11], [9.351, 3.484, 11.141], [10.216, 2.587, 12.195], [6.696, 9.559, 13.408], [5.364, 4.601, 13.758], [8.874, 3.632, 6.466], [10.361, 4.846, 8.641], [1.101, 0.489, 13.02], [3.841, 4.795, 5.944], [1.033, 4.197, 7.727], [7.846, 0.888, 7.055], [7.272, 1.39, 10.029], [3.344, 9.387, 10.261], [4.77, 3.497, 5.545], [8.015, 6.096, 11.656], [10.141, 0.543, 10.666], [9.208, 7.148, 11.891], [8.081, 8.376, 7.04], [1.217, 0.791, 8.377], [8.578, 4.605, 12.005], [1.856, 8.238, 7.558], [6.374, 5.847, 14.226], [0.646, 10.376, 9.59], [8.982, 2.022, 6.759], [10.392, 9.069, 9.01], [1.037, 9.866, 15.284], [5.753, 7.921, 10.582], [4.537, 4.843, 16.554], [2.26, 1.358, 7.274], [3.602, 4.779, 7.543], [3.718, 9.927, 8.767], [7.383, 0.401, 12.849], [2.317, 4.683, 5.352], [7.466, 0.311, 11.234], [10.242, 0.953, 12.219], [7.567, 8.204, 8.599], [1.594, 2.268, 6.125], [10.159, 4.002, 5.514], [4.715, 6.122, 5.622], [6.066, 3.047, 6.428], [3.099, 7.788, 10.328], [5.785, 1.918, 10.156], [0.318, 7.854, 8.033], [0.245, 6.421, 8.807], [1.887, 10.041, 10.55], [8.157, 9.908, 6.498], [4.277, 10.055, 11.392], [4.162, 3.597, 8.486], [8.327, 2.628, 10.279], [3.765, 5.024, 13.471], [7.372, 3.883, 5.904], [3.384, 2.216, 8.086], [7.768, 0.681, 8.64], [3.17, 9.232, 7.391], [5.41, 7.195, 6.632], [3.879, 3.994, 10.003], [7.448, 6.071, 10.14], [10.479, 6.927, 12.905], [5.585, 6.609, 8.147], [2.811, 0.039, 6.498], [0.571, 8.41, 13.128], [9.612, 7.793, 6.912], [8.996, 4.578, 7.788], [4.389, 8.449, 6.7], [5.712, 3.369, 8.0], [3.918, 6.353, 12.5], [4.395, 0.319, 24.082], [4.293, 2.559, 17.536], [5.867, 0.32, 22.698], [5.75, 2.216, 19.257], [3.102, 9.076, 24.455], [8.387, 7.318, 22.503], [3.946, 9.019, 16.908], [1.974, 9.094, 20.896], [2.716, 3.72, 16.273], [8.39, 3.819, 22.504], [7.556, 9.361, 20.542], [4.395, 3.819, 24.085], [6.979, 5.572, 22.989], [5.407, 7.048, 14.727], [9.549, 4.661, 15.482], [5.862, 7.32, 22.695], [0.296, 2.069, 24.506], [0.295, 9.07, 24.508], [0.767, 1.455, 19.238], [1.843, 5.5, 16.998], [8.706, 2.785, 17.902], [9.713, 4.626, 17.466], [1.321, 7.319, 19.026], [3.142, 0.32, 22.497], [5.543, 9.068, 24.511], [10.087, 6.164, 14.268], [9.647, 3.819, 24.086], [3.039, 4.038, 12.423], [1.728, 5.574, 22.984], [4.257, 1.914, 20.608], [4.454, 8.729, 20.185], [6.957, 2.038, 20.884], [1.732, 2.071, 22.982], [0.611, 7.322, 22.693], [8.673, 2.781, 15.764], [6.982, 2.069, 22.991], [4.962, 0.37, 18.812], [1.816, 3.498, 18.746], [8.395, 0.678, 20.413], [0.797, 5.379, 18.794], [5.867, 3.82, 22.698], [9.743, 5.934, 19.882], [1.731, 9.072, 22.981], [0.616, 0.321, 22.692], [0.294, 5.571, 24.508], [5.54, 5.571, 24.511], [8.886, 8.325, 18.338], [3.098, 3.591, 20.413], [9.645, 7.32, 24.085], [8.393, 0.313, 22.505], [10.21, 1.415, 17.448], [1.042, 6.062, 12.034], [7.508, 5.151, 15.112], [3.526, 10.483, 20.407], [3.14, 3.822, 22.501], [9.65, 0.317, 24.084], [8.353, 5.572, 24.459], [8.356, 2.072, 24.46], [3.741, 0.577, 17.119], [3.1, 5.576, 24.454], [2.411, 0.345, 18.728], [4.955, 4.17, 19.824], [6.98, 9.07, 22.988], [3.135, 7.329, 22.499], [0.614, 3.822, 22.693], [3.103, 2.072, 24.454], [4.392, 7.321, 24.083], [5.544, 2.069, 24.511], [2.95, 7.386, 20.263], [2.905, 5.336, 14.771], [8.353, 9.069, 24.461], [5.529, 5.246, 18.171], [6.571, 9.101, 18.15], [9.545, 2.52, 19.696], [0.751, 3.531, 15.26], [3.959, 2.75, 14.776], [6.523, 1.698, 13.352], [7.539, 1.12, 18.532], [2.176, 1.663, 16.321], [0.243, 1.382, 15.403], [2.102, 5.439, 20.724], [2.632, 5.725, 10.786], [3.875, 6.416, 18.691], [6.888, 6.453, 12.777], [10.209, 10.447, 19.98], [9.019, 0.524, 13.235], [5.069, 8.341, 12.691], [5.573, 0.738, 16.097], [4.362, 2.021, 11.942], [9.729, 8.019, 20.065], [6.829, 3.611, 17.95], [6.153, 6.91, 17.481], [5.895, 2.681, 15.49], [1.774, 2.019, 20.896], [3.576, 7.025, 16.447]]}, "run_times": ["melt and quench of 2 cells with the learned potential PET-MAD, 64 runs (167 atoms): 2,176 to 5,663 s each on 4 vCPUs (AMD EPYC, Intel Xeon).", "r²SCAN relaxation, 126 runs (167 atoms): 623 to 8,731 s each on 16 vCPUs (AMD EPYC, Intel Xeon).", "HSE06 single point, 4 runs (167 atoms): 1,169 to 1,828 s each on 16 vCPUs (AMD EPYC, Intel Xeon).", "r²SCAN relaxation, with no result as it passed its time limit: 21,604 s on 16 vCPUs (Intel Xeon)."]}